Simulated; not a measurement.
{"conductor": "Mo (bcc)", "grain_boundary": "asymmetric 52.2° boundary (3 -4 0)/(2 -11 10) (Σ75)", "guest": "O", "series": ["O at the asymmetric 52.2° boundary (3 -4 0)/(2 -11 10) (Σ75) of Mo (bcc)", "5.37 guests per nm² at the asymmetric 52.2° boundary (3 -4 0)/(2 -11 10) (Σ75) of Mo (bcc)"], "method_of_the_energies": "Plane-wave PAW DFT in our DFT code, at 0 K, without vibrations or spin–orbit coupling. The periodic cell has 310 atoms, and two boundaries about 16 Å apart, which an inversion makes alike. r²SCAN relaxed its atoms (to 0.015 eV/Å, on a coarser mesh, and without the program's test for saddles) and its third vector. The energies are single points on a mesh of 14 k-points in the whole zone, in a single layer along the normal, with a Gaussian smearing of 0.15 eV extrapolated to none, and with the search for lower electronic states on. Those in PBEsol and RPBE are on r²SCAN's structures, scaled evenly to each method's own bulk volume. The plane waves fade out smoothly around 540 eV in r²SCAN, 510 eV in PBEsol and 510 eV in RPBE. The segregation energy is the mean cost of moving a guest to the boundary from the perfect crystal, so a negative one favours the boundary. In the perfect crystal the guest has the lowest of 3 forms that r²SCAN relaxed, in holes that a learned potential proposed or in an atom's place. That cell is fixed, and has 144 sites and 64 k-points. Any of the host's atoms that are gained or lost count at the bulk's energy. The clean boundary has the same cutoffs and k-points.", "method_of_the_resistance": "Landauer transmission at zero bias between two semi-infinite perfect crystals, from plane-wave PAW DFT in our DFT code, in r²SCAN, PBEsol and LAK (the meta-GGA of Lebeda, Aschebrock and Kümmel), all on one structure. The junction's potential comes from a slab of 444 atoms, with about 15 Å or more of each crystal, k-points that span 38 Å or more, a Gaussian smearing of 0.1 eV and no search for lower electronic states. Each crystal's potential comes from a bulk run of its own. The plane waves fade out smoothly around 540 eV in r²SCAN, 510 eV in PBEsol and 570 eV in LAK. The conductance per area, G, is averaged over the electrons' energies at 300 K, with the atoms at rest, and is summed over 32 inequivalent k-points in r²SCAN, on a fixed mesh of 10×6. With G₁ and G₂ the perfect crystals' ballistic conductances, the specific resistance is 1/G − (1/G₁ + 1/G₂)/2, a formula that takes the arriving electrons' directions to be randomised. 1 fΩ m² is 10⁻¹⁵ Ω m². The junction is one boundary of the periodic cell, cut midway to the next on each side, and not relaxed again. The program's second, refined self-consistent run was left out.", "structure_found_by": "The clean boundary is the lowest that r²SCAN relaxed after a search on learned potentials. Each of its repeats was given 8 guests. 2 independent searches, and one more from their best, made 2,081 trials on the learned PET-MAD-XS, many with annealing, that varied the guests' places and the host's atoms. The learned PET-MAD ranked the best, and another learned potential annealed the lowest again. r²SCAN relaxed 10 candidates, and this is the lowest that ended soundly, as the relaxation's mesh ranked them. No larger repeat was tried, and the search kept the boundary to a layer about 10 Å thick. The host could rebuild, so the added resistance includes any change of the host's own form, and the segregation energy any gain that the clean boundary's search had missed.", "tests": "For three lone O and C atoms at such boundaries in Ru and Cu, finer meshes at the boundary changed the segregation energy by at most 0.025 eV (2.5%). A finer sum over k-points, with 15 Å of each crystal in place of 11, changed the added resistance by at most 3% of itself. Thicker grains weren't tested with a guest. Without one, grains about 1.7 times as thick changed the resistance by 7% in MoSi2, by 4% in Cu and by under 2% in seven other conductors. On 15 ordered grain boundaries in 11 conductors, 25 Å of each crystal in the slab changed the resistance by at most 0.5%. As a second code, SIESTA with TBtrans repeated 21 of our smaller general boundaries and faults in PBEsol, on the same structures and by the same formula. Of those, 9 had guests, and all were drawn at random. Our DFT code's whole resistance differed from SIESTA's by a median 0.9%, and by at most 19%.", "lab_check": "We found no usable measurement of what a known amount of an impurity adds to a boundary's resistance. On elemental metals' clean boundaries this method missed its lab check, as in earlier studies, since real polycrystals resisted up to several times as much. These energies haven't been compared with measurements.", "geometry": {"chosen": "At random, from the boundaries with unlike planes on the two sides that fit a small periodic cell, are turned by over 15° and lie over 10° from a symmetric one, leaving out those near Σ3 to Σ11. It stands for a general boundary, but isn't a draw from a real film's.", "lower grain": {"plane": "(3 -4 0)", "along_x": "[0 0 -1]"}, "upper grain": {"plane": "(2 -11 10)", "along_x": "[-1 -2 -2]"}, "disorientation_deg": 52.2, "that_smallest_equivalent_rotation's_axis_from_the_boundary's_normal_deg": 90, "sigma": 75, "largest_strain_of_either_grain_in_the_plane_percent": 0.0, "r²SCAN_lattice_constants_A": [3.151, 3.151, 3.151]}, "doubts": ["Some of these results are doubtful; see the notes after them."], "guests_per_nm2": 5.37, "segregation_energy_eV": {"r²SCAN": -2.76, "PBEsol": -2.71, "RPBE": -2.61}, "resistance": {"r²SCAN": {"specific_resistance_fOhm_m2": 1.21, "conductance_per_fOhm_m2": 0.4865, "perfect_crystal's_ballistic_conductance_per_fOhm_m2": {"lower grain": 1.19, "upper grain": 1.17}, "percent_of_channels_reflected": {"lower grain": 59.0, "upper grain": 58.4}, "percent_that_must_reflect_for_want_of_a_channel_at_the_same_wavevector_of_this_cell": {"lower grain": 6.0, "upper grain": 4.0}, "change_in_the_resistance_on_every_other_k_point_percent": 1.0}, "PBEsol": {"specific_resistance_fOhm_m2": 1.14, "conductance_per_fOhm_m2": 0.5103, "perfect_crystal's_ballistic_conductance_per_fOhm_m2": {"lower grain": 1.22, "upper grain": 1.21}, "percent_of_channels_reflected": {"lower grain": 58.3, "upper grain": 57.7}, "percent_that_must_reflect_for_want_of_a_channel_at_the_same_wavevector_of_this_cell": {"lower grain": 5.0, "upper grain": 4.0}, "change_in_the_resistance_on_every_other_k_point_percent": 0.8}, "LAK": {"specific_resistance_fOhm_m2": 1.29, "conductance_per_fOhm_m2": 0.4603, "perfect_crystal's_ballistic_conductance_per_fOhm_m2": {"lower grain": 1.15, "upper grain": 1.13}, "percent_of_channels_reflected": {"lower grain": 59.8, "upper grain": 59.2}, "percent_that_must_reflect_for_want_of_a_channel_at_the_same_wavevector_of_this_cell": {"lower grain": 6.0, "upper grain": 4.0}, "change_in_the_resistance_on_every_other_k_point_percent": 0.8}}, "its_range_across_methods_as_percent_of_their_mean": 12.8, "resistivity_that_one_such_boundary_across_a_line_every_10_nm_would_add_uOhm_cm": {"r²SCAN": 12.1, "PBEsol": 11.4, "LAK": 12.9}, "the_clean_boundary": {"r²SCAN_energy_J_m2": 2.03, "specific_resistance_fOhm_m2": {"r²SCAN": 0.945, "PBEsol": 0.906, "LAK": 0.999}}, "added_resistance": {"fOhm_m2": {"r²SCAN": 0.262, "PBEsol": 0.231, "LAK": 0.294}, "as_percent_of_the_clean": {"r²SCAN": 27.7, "PBEsol": 25.5, "LAK": 29.4}, "agreement": "Every method has the resistance rise.", "fOhm_m2_on_every_other_k_point": {"r²SCAN": 0.277, "PBEsol": 0.241, "LAK": 0.306}}, "the_boundary": {"about": "In r²SCAN, against the perfect crystal with as many atoms. An atom is disturbed if its dozen or so nearest neighbours lie, as a root mean square, over 0.27 Å from their places on either side. Those counts, the distances and the holes are of the host's atoms alone. A guest's neighbours reach to 1.25 times its shortest bond to another element, allowing for the atoms' sizes.", "guests": [{"height_over_the_boundary's_plane_A": 0.7, "neighbours_A": [["Mo", 2.07], ["Mo", 2.13], ["Mo", 2.17], ["Mo", 2.2], ["Mo", 2.25]], "Voronoi_volume_A3": 10.8, "Bader_charge_e": -1.23}, {"height_over_the_boundary's_plane_A": -0.2, "neighbours_A": [["Mo", 2.02], ["Mo", 2.1], ["Mo", 2.11], ["Mo", 2.11]], "Voronoi_volume_A3": 11.8, "Bader_charge_e": -1.2}, {"height_over_the_boundary's_plane_A": 0.3, "neighbours_A": [["Mo", 2.04], ["Mo", 2.08], ["Mo", 2.09], ["Mo", 2.1]], "Voronoi_volume_A3": 11.9, "Bader_charge_e": -1.2}, {"height_over_the_boundary's_plane_A": 0.8, "neighbours_A": [["Mo", 2.1], ["Mo", 2.13], ["Mo", 2.16], ["Mo", 2.28], ["Mo", 2.28]], "Voronoi_volume_A3": 11.6, "Bader_charge_e": -1.23}, {"height_over_the_boundary's_plane_A": 0.0, "neighbours_A": [["Mo", 2.05], ["Mo", 2.12], ["Mo", 2.13], ["Mo", 2.14]], "Voronoi_volume_A3": 12.5, "Bader_charge_e": -1.19}, {"height_over_the_boundary's_plane_A": -0.4, "neighbours_A": [["Mo", 2.07], ["Mo", 2.15], ["Mo", 2.19], ["Mo", 2.22], ["Mo", 2.31]], "Voronoi_volume_A3": 12.1, "Bader_charge_e": -1.24}, {"height_over_the_boundary's_plane_A": -0.1, "neighbours_A": [["Mo", 2.06], ["Mo", 2.06], ["Mo", 2.12], ["Mo", 2.2], ["Mo", 2.21]], "Voronoi_volume_A3": 11.8, "Bader_charge_e": -1.22}, {"height_over_the_boundary's_plane_A": 1.0, "neighbours_A": [["Mo", 2.08], ["Mo", 2.09], ["Mo", 2.14], ["Mo", 2.31], ["Mo", 2.39]], "Voronoi_volume_A3": 11.5, "Bader_charge_e": -1.21}], "the_guest_in_the_bulk": {"sort": "an added atom", "neighbours_A": [["Mo", 1.94], ["Mo", 1.94], ["Mo", 2.12], ["Mo", 2.2], ["Mo", 2.28], ["Mo", 2.42]], "Voronoi_volume_A3": 9.8, "Bader_charge_e": -1.28}, "with_the_guests": {"repeat's_area_A2": 148.9, "excess_volume_A3_per_A2": 0.5, "disturbed_atoms_per_nm2": 31.6, "thickness_of_their_layer_A": 5.4, "change_in_pairs_within_3.8_A_per_nm2": {"Mo–Mo": -20.1}, "shortest_distances_A": {"Mo–Mo": {"here": 2.49, "in_the_bulk": 2.73}}, "roomiest_hole's_distance_to_its_atoms_A": {"here": 2.39, "in_the_bulk": 1.76}}, "clean": {"repeat's_area_A2": 148.9, "excess_volume_A3_per_A2": 0.23, "disturbed_atoms_per_nm2": 31.6, "thickness_of_their_layer_A": 5.2, "change_in_pairs_within_3.8_A_per_nm2": {"Mo–Mo": -7.4}, "shortest_distances_A": {"Mo–Mo": {"here": 2.39, "in_the_bulk": 2.73}}, "roomiest_hole's_distance_to_its_atoms_A": {"here": 2.23, "in_the_bulk": 1.76}}}, "structure": {"repeat_in_the_plane_A": [[9.4523, 0.0, 0.0], [-3.1508, 15.7539, 0.0]], "lower_crystal": {"fills_the_heights_below_A": -0.158, "vectors_A": [[-3.1508, 0.0, 0.0], [0.0, -15.7539, 0.0], [1.5754, -2.2055, 0.3151]], "atoms_A": [["Mo", 4.726, 7.877, 0.0]]}, "atoms_between_A": [["Mo", 4.726, 7.879, -0.007], ["Mo", -1.575, 7.877, 0.0], ["Mo", 1.576, 7.875, 0.007], ["Mo", 6.315, 5.668, 0.303], ["Mo", 3.163, 5.67, 0.308], ["Mo", 0.015, 5.671, 0.319], ["Mo", 4.751, 3.463, 0.62], ["Mo", 7.902, 3.463, 0.623], ["Mo", 1.597, 3.461, 0.629], ["Mo", 0.004, 1.251, 0.939], ["Mo", 6.309, 1.249, 0.939], ["Mo", 3.157, 1.25, 0.946], ["Mo", 4.708, 14.809, 1.259], ["Mo", 1.557, 14.803, 1.27], ["Mo", -1.588, 14.804, 1.274], ["Mo", 6.274, 12.615, 1.576], ["Mo", -0.026, 12.619, 1.585], ["Mo", 3.119, 12.617, 1.587], ["Mo", 4.698, 10.418, 1.891], ["Mo", -1.6, 10.412, 1.893], ["Mo", 1.552, 10.405, 1.899], ["Mo", 6.298, 8.184, 2.199], ["Mo", 0.005, 8.185, 2.208], ["Mo", 3.149, 8.188, 2.212], ["Mo", 7.914, 5.975, 2.515], ["Mo", 4.749, 5.987, 2.523], ["Mo", 1.597, 5.978, 2.533], ["Mo", 6.342, 3.8, 2.813], ["Mo", 3.18, 3.8, 2.823], ["Mo", 0.034, 3.787, 2.825], ["Mo", 7.9, 1.566, 3.114], ["Mo", 4.74, 1.563, 3.118], ["Mo", 1.594, 1.56, 3.129], ["Mo", 6.273, 15.108, 3.478], ["Mo", 3.107, 15.107, 3.509], ["Mo", -0.019, 15.097, 3.527], ["Mo", 4.672, 12.948, 3.782], ["Mo", 1.516, 12.939, 3.809], ["Mo", -1.624, 12.952, 3.818], ["Mo", 6.25, 10.742, 4.067], ["Mo", -0.054, 10.75, 4.069], ["Mo", 3.103, 10.732, 4.095], ["Mo", -1.576, 8.503, 4.363], ["Mo", 4.708, 8.531, 4.379], ["Mo", 1.592, 8.502, 4.402], ["Mo", 6.351, 6.284, 4.759], ["Mo", 0.043, 6.274, 4.768], ["Mo", 3.197, 6.308, 4.787], ["Mo", 4.8, 4.108, 5.002], ["Mo", 7.975, 4.096, 5.063], ["Mo", 1.648, 4.101, 5.071], ["Mo", 6.354, 1.912, 5.208], ["Mo", 3.215, 1.865, 5.22], ["Mo", 0.074, 1.858, 5.249], ["Mo", 4.593, 15.416, 5.645], ["Mo", -1.678, 15.457, 5.801], ["Mo", 1.52, 15.385, 5.803], ["Mo", 6.206, 13.252, 5.989], ["Mo", 2.998, 13.232, 6.084], ["Mo", -0.099, 13.243, 6.134], ["Mo", 1.45, 11.047, 6.238], ["Mo", 4.621, 11.188, 6.261], ["Mo", -1.716, 11.098, 6.297], ["Mo", -0.062, 8.868, 6.433], ["Mo", 6.251, 8.826, 6.44], ["Mo", 3.182, 8.854, 6.686], ["Mo", 4.864, 6.561, 6.816], ["Mo", 7.999, 6.635, 7.012], ["Mo", 1.647, 6.68, 7.03], ["Mo", 3.269, 4.273, 7.21], ["Mo", 6.481, 4.329, 7.282], ["Mo", 4.931, 2.19, 7.309], ["Mo", 8.015, 1.976, 7.342], ["Mo", 1.929, 2.0, 7.363], ["Mo", 0.152, 4.098, 7.375], ["O", -2.592, 14.558, 7.616], ["O", 4.436, 15.712, 7.728], ["O", 4.846, 0.222, 7.916], ["O", 4.836, 8.284, 7.921], ["O", 0.094, 5.947, 8.241], ["Mo", 1.242, 9.045, 8.546], ["Mo", 2.713, 11.202, 8.574], ["Mo", -1.548, 9.475, 8.58], ["Mo", 5.238, 10.263, 8.584], ["Mo", 0.041, 11.82, 8.592], ["Mo", 6.863, 12.464, 8.596], ["Mo", 4.188, 13.273, 8.689], ["O", 5.338, 5.523, 8.696], ["O", 2.744, 5.895, 8.721], ["Mo", 1.533, 14.037, 8.748], ["Mo", -1.067, 14.804, 8.99], ["O", 7.243, 7.489, 9.015], ["Mo", 5.824, 15.587, 9.188], ["Mo", 6.326, 0.55, 9.313], ["Mo", 3.573, 1.168, 9.462], ["Mo", 0.864, 2.03, 9.626], ["Mo", 7.74, 2.899, 9.691], ["Mo", 5.107, 3.517, 9.695], ["Mo", 2.455, 4.126, 9.818], ["Mo", -0.11, 4.949, 10.057], ["Mo", 6.825, 5.756, 10.113], ["Mo", 4.156, 6.374, 10.246], ["Mo", 1.612, 7.104, 10.282], ["Mo", 5.764, 8.588, 10.53], ["Mo", -0.893, 7.872, 10.583], ["Mo", 3.189, 9.34, 10.647], ["Mo", 0.552, 10.156, 10.766], ["Mo", -2.078, 10.854, 10.778], ["Mo", 4.754, 11.597, 10.838], ["Mo", 2.12, 12.345, 10.947], ["Mo", -0.52, 13.061, 10.989], ["Mo", 6.308, 13.785, 11.11], ["Mo", 3.677, 14.521, 11.218], ["Mo", 1.059, 15.226, 11.362], ["Mo", 1.565, 0.19, 11.523], ["Mo", 8.358, 0.956, 11.659], ["Mo", 5.73, 1.692, 11.728], ["Mo", 3.102, 2.398, 11.845], ["Mo", 0.477, 3.137, 12.014], ["Mo", 7.294, 3.893, 12.082], ["Mo", 4.671, 4.635, 12.136], ["Mo", 2.076, 5.344, 12.296], ["Mo", -0.516, 6.082, 12.446], ["Mo", 6.302, 6.824, 12.506], ["Mo", 3.668, 7.557, 12.598], ["Mo", 1.093, 8.313, 12.748], ["Mo", -1.561, 9.048, 12.804], ["Mo", 5.279, 9.778, 12.881], ["Mo", 2.672, 10.53, 12.987], ["Mo", 0.024, 11.271, 13.086], ["Mo", 6.849, 12.001, 13.169], ["Mo", 4.226, 12.732, 13.266], ["Mo", 1.592, 13.464, 13.37], ["Mo", -1.04, 14.196, 13.481], ["Mo", 5.772, 14.921, 13.599], ["Mo", 3.142, 15.656, 13.719], ["Mo", 3.668, 0.636, 13.835], ["Mo", 1.037, 1.363, 13.959], ["Mo", 7.848, 2.096, 14.068], ["Mo", 5.226, 2.831, 14.171], ["Mo", 2.616, 3.571, 14.275], ["Mo", -0.022, 4.298, 14.397], ["Mo", 6.8, 5.04, 14.487], ["Mo", 4.187, 5.784, 14.587], ["Mo", 1.577, 6.521, 14.706], ["Mo", -1.052, 7.266, 14.802], ["Mo", 5.775, 8.009, 14.898], ["Mo", 3.173, 8.746, 15.0], ["Mo", 0.543, 9.49, 15.093], ["Mo", 7.361, 10.229, 15.198], ["Mo", 4.745, 10.965, 15.293], ["Mo", 2.124, 11.696, 15.393], ["Mo", -0.509, 12.429, 15.501], ["Mo", 6.315, 13.161, 15.605], ["Mo", 3.69, 13.889, 15.716], ["Mo", 1.06, 14.618, 15.823], ["Mo", -1.574, 15.348, 15.942]], "upper_crystal": {"fills_the_heights_above_A": 15.994, "vectors_A": [[-9.4523, 0.0, 0.0], [3.1508, -15.7539, 0.0], [-2.6256, 0.7352, 0.105]], "atoms_A": [["Mo", 1.577, -0.405, 15.942]]}}, "notes_on_the_results": {"doubts": ["Fewer than two of the independent searches ended on a form that r²SCAN puts within 0.03 J/m² of this one, so a lower one may well exist."]}, "run_times": ["search for the boundary's low forms, on the learned potentials PET-MAD-XS and PET-MAD, 3 runs: 4,719 to 4,761 s each on 32 vCPUs (AMD EPYC, Intel Xeon).", "anneals by molecular dynamics, and relaxations with a learned potential, and not DFT (310 atoms): 799 s on one shared H100.", "r²SCAN relaxation of a form of the boundary, in our DFT code, 10 runs (310 atoms): 24 to 30 s each on one H200.", "r²SCAN single points of the grains' perfect crystals, in our DFT code, 2 runs (1 atoms): 7 to 11 s each on one H200.", "r²SCAN relaxation of the clean boundary, in our DFT code (294 atoms): 13 s on one H200.", "relaxations of the guest in the perfect crystal's holes, on the learned potential PET-MAD (145 atoms): 72 s on 32 vCPUs (AMD EPYC).", "r²SCAN relaxation of the guest in the perfect crystal, in our DFT code, 3 runs (144 to 145 atoms): 22 to 33 s each on one H200.", "r²SCAN single point of the perfect supercell, in our DFT code, 2 runs (144 atoms): 8 to 79 s each on one H200.", "r²SCAN single point of the guest in the perfect crystal, in our DFT code (145 atoms): 90 s on one H200.", "PBEsol relaxation of the bulk, in our DFT code (1 atoms): 7 s on 16 vCPUs (AMD EPYC).", "PBEsol single point of the guest in the perfect crystal, in our DFT code (145 atoms): 57 s on one H200.", "PBEsol single point of the perfect supercell, in our DFT code (144 atoms): 38 s on one H200.", "RPBE relaxation of the bulk, in our DFT code (1 atoms): 9 s on 16 vCPUs (AMD EPYC).", "RPBE single point of the guest in the perfect crystal, in our DFT code (145 atoms): 58 s on one H200.", "RPBE single point of the perfect supercell, in our DFT code (144 atoms): 38 s on one H200.", "r²SCAN single point of the bicrystal with its guests, in our DFT code (310 atoms): 183 s on one H200.", "PBEsol single point of the bicrystal with its guests, in our DFT code (310 atoms): 247 s on one H100.", "PBEsol single points of the grains' perfect crystals, in our DFT code (1 atoms): 12 s on one H200.", "RPBE single point of the bicrystal with its guests, in our DFT code (310 atoms): 98 s on one H200.", "RPBE single points of the grains' perfect crystals, in our DFT code (1 atoms): 12 s on one H200.", "r²SCAN single point of the bicrystal, in our DFT code (294 atoms): 154 s on one H200.", "PBEsol single point of the bicrystal, in our DFT code (294 atoms): 83 s on one H200.", "RPBE single point of the bicrystal, in our DFT code (294 atoms): 97 s on one H100.", "r²SCAN transmission in our DFT code, 2 runs (436 to 444 atoms): 521 to 535 s each on one H200.", "PBEsol transmission in our DFT code, 2 runs (436 to 444 atoms): 451 to 461 s each on one H200.", "LAK transmission in our DFT code, 2 runs (436 to 444 atoms): 574 to 591 s each on one H200.", "r²SCAN relaxation of the boundary with its guests taken out again, in our DFT code (294 atoms): 30 s on one H200."]}